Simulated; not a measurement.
{"property": "how strain changes a point defect's energies", "host": "C11b MoSi2", "formula": "MoSi2", "defect": "Co on a site of Mo", "symbol": "Co_Mo", "method": "Plane-wave PAW DFT, in a supercell of 108 sites with 6×6×4 k-points, Methfessel–Paxton smearing of 0.2 eV and the defect's own symmetry, at 0 K and without vibrations, dispersion or spin–orbit coupling. It started on that site and was rattled and relaxed, and no other site was searched. PBEsol relaxed the atoms to 0.005 eV/Å without strain, and to 0.01 at each strain of the series. r²SCAN and RPBE each moved the atoms again, without strain. Each method has its own lattice and elastic constants, and its cutoff's middle is 390 eV in PBEsol, 570 eV in r²SCAN and 390 eV in RPBE. Each relaxed cell was searched for lower electronic states of that symmetry. A strained one starts from the unstrained structure and magnetic order, so another form may come lower under strain. Dipoles come from the stress less the perfect supercell's, averaged over the defect's own symmetry.", "known_error": "On about 4×4×4 k-points the main method (PBEsol, or RPBE in Fe, Co and Ni) missed 63 measured volumes of solutes and vacancies in elemental metals by just over 25% of their mean size on average, with every clear sign right, which narrowly fails a mark that was set beforehand. It was worst in iron and for both vacancies that were checked, whose contractions came out about twice the measured ones. No compound was checked. The series' departures from straight lines depend on the k-mesh, and are unsure.", "definitions": "Strain and stress are positive in tension. The conventional cell's a lies along x and its b in the plane of x and y, and tensors are listed as xx, yy, zz, yz, xz and xy. The elastic dipole is minus the formation energy's slope in the strain, with the atoms' chemical potentials fixed. The relaxation volume is that energy's slope in the pressure, where 1 Å³ is 6.24 meV/GPa. It's the crystal's change of volume at a fixed number of sites. An atom's listed neighbours are only its nearest, and may leave out bonds that are over about a tenth longer. Under biaxial strain the crystal is a film on the named plane with a free face, and under uniaxial stress a bar along the named direction with free sides, both by linear elasticity.", "notes": ["In this host the slopes under biaxial strain or uniaxial stress may depend on the k-mesh. In three of eight repeats on a finer k-mesh in non-cubic metals, a single defect's slope under biaxial strain or uniaxial stress moved by 12 to 17%, while its volume held.", "At a biaxial strain of -2% in PBEsol, the defect may have changed its form, as its spin moved."], "host_crystal": {"space_group": "I4/mmm", "a_b_c_Å": {"PBEsol": [3.19, 3.19, 7.82], "r²SCAN": [3.202, 3.202, 7.818], "RPBE": [3.231, 3.231, 7.904]}, "volume_per_atom_Å3": {"PBEsol": 13.27, "r²SCAN": 13.36, "RPBE": 13.75}, "bulk_modulus_GPa": {"PBEsol": 219, "r²SCAN": 218, "RPBE": 198}, "elastic_constants_in_PBEsol_GPa": {"C11": 416, "C12": 121, "C13": 95, "C33": 523, "C44": 206, "C66": 201}}, "structure_in_PBEsol": {"point_group_within_0.04_Å": "4/mmm", "in_words": "One Co has 10 Si at 2.56 to 2.62 Å, and lies on a site of Mo, which in the perfect crystal has 10 neighbours at a mean 2.60 Å. The largest moments, in μB, are 0.48 on Co.", "nearest_atoms_Å": ["Co 0.00 0.00 0.00", "Si 1.57 -1.57 -1.26", "Si 1.57 -1.57 1.26", "Si -1.57 1.57 -1.26", "Si -1.57 1.57 1.26", "Si -1.57 -1.57 -1.26", "Si -1.57 -1.57 1.26", "Si 1.57 1.57 -1.26", "Si 1.57 1.57 1.26", "Si 0.00 0.00 2.62", "Si 0.00 0.00 -2.62"]}, "change_in_the_cell's_moment_μB": {"PBEsol": 0.7, "r²SCAN": 1.9, "RPBE": 1.2}, "guest's_moment_μB": {"PBEsol": 0.5, "r²SCAN": 1.4, "RPBE": 0.8}, "Bader_charges_and_volumes_in_PBEsol": "Co -0.24 e and 12.0 Å³; the perfect host's Mo +0.04 e and 14.7 Å³; the perfect host's Si -0.02 e and 12.6 Å³", "elastic_dipole_eV": {"PBEsol": [-4.5, -4.5, -6.7, 0.0, 0.0, 0.0], "r²SCAN": [-2.8, -2.8, -7.1, 0.0, 0.0, 0.0], "RPBE": [-3.1, -3.1, -5.8, 0.0, 0.0, 0.0]}, "relaxation_volume_Å3": {"PBEsol": -3.8, "r²SCAN": -3.0, "RPBE": -3.2}, "slopes_of_the_formation_energy": {"meV_per_%_of_biaxial_strain": {"(0 0 1)": {"PBEsol": 66, "r²SCAN": 32, "RPBE": 42}}, "meV_per_%_of_strain_under_uniaxial_stress": {"[1 0 0]": {"PBEsol": 24, "r²SCAN": 12, "RPBE": 16}}}, "agreement_of_the_methods": "Each of the defect's volumes and slopes has 3 methods. Of the 3 that aren't close to zero, they agree on every sign, and their range is a median 50% of the largest size.", "series_in_PBEsol": {"hydrostatic_pressure": {"volume_change_%": [-1.5, 0.0, 1.5], "pressure_GPa": [3.39, 0.0, -3.16], "defect": {"change_in_formation_energy_meV": [-81, 0, 73], "mean_distance_from_Co_to_its_10_nearest_Si_Å": [2.557, 2.572, 2.587]}}, "biaxial_strain_on_(0 0 1)": {"strain_%": [-2.0, -1.0, 0.0, 1.0, 2.0], "stress_GPa": [-10.84, -5.22, 0.0, 4.82, 9.27], "volume_change_per_unit_strain": 1.64, "defect": {"change_in_formation_energy_meV": [-198, -82, 0, 51, 73], "mean_distance_from_Co_to_its_10_nearest_Si_Å": [2.541, 2.556, 2.572, 2.587, 2.604]}}, "uniaxial_stress_along_[1 0 0]": {"strain_%": [-1.0, 0.0, 1.0], "stress_GPa": [-3.78, 0.0, 3.65], "volume_change_per_unit_strain": 0.61, "defect": {"change_in_formation_energy_meV": [-37, 0, 12], "mean_distance_from_Co_to_its_10_nearest_Si_Å": [2.566, 2.572, 2.577]}}}, "run_times": ["PBEsol relaxation, in the DFT code (108 atoms): 43 s on 32 vCPUs (AMD EPYC).", "PBEsol relaxation and search for lower states of the perfect supercell, in the DFT code (108 atoms): 67 s on 32 vCPUs (AMD EPYC).", "PBEsol relaxation and search for lower states, in the DFT code (108 atoms): 157 s on 32 vCPUs (AMD EPYC).", "PBEsol relaxations and searches for lower states under strain of the perfect supercell, in the DFT code, 3 runs (108 atoms): 133 to 243 s each on 32 vCPUs (AMD EPYC).", "PBEsol relaxations and searches for lower states under strain, in the DFT code, 3 runs (108 atoms): 249 to 470 s each on 32 vCPUs (AMD EPYC).", "r²SCAN relaxation and search for lower states of the perfect supercell, in the DFT code (108 atoms): 177 s on 32 vCPUs (AMD EPYC).", "r²SCAN relaxation and search for lower states, in the DFT code (108 atoms): 205 s on 32 vCPUs (AMD EPYC).", "RPBE relaxation and search for lower states of the perfect supercell, in the DFT code (108 atoms): 75 s on 32 vCPUs (AMD EPYC).", "RPBE relaxation and search for lower states, in the DFT code (108 atoms): 123 s on 32 vCPUs (AMD EPYC)."]}